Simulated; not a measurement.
{"fragment": "CO", "formula": "CO", "covered_by": "C*, 4 in the cell, or 4.0 a nm²", "face": "Rh(111)", "about": "Part of a network of reactions for the thermal atomic layer deposition of Rh on itself. The slab was cut from the crystal at rev-vdW-DF2's lattice (a = 3.811 Å), and is 6.6 Å thick, with its lowest 50% of atoms held. In rev-vdW-DF2's tests of this slab with Cl, CO and an adatom, a finer k-mesh than the energies' moved an energy of adsorption by up to 0.01 eV (0.6%), a wider cell (where the site was the same) by 0.04 eV (2.1%), and more held layers by 0.06 eV (3.0%), where the percentages are of those energies' mean size. The clean slab has no moment in rev-vdW-DF2, but r²SCAN+rVV10 has a magnetic state that is 3 meV an atom lower, which isn't used.", "method": "Plane-wave PAW DFT in our DFT code. rev-vdW-DF2 made the structures and vibrations, from starts that learned potentials proposed, and r²SCAN+rVV10, optB88-vdW and RPBE are single points on those structures. optB88-vdW is close kin to rev-vdW-DF2, so their agreement shows little. RPBE has no dispersion, so it binds large fragments too weakly, to the slab and to each other. A star marks what is adsorbed. Energies are electronic, with no zero-point energy unless they say so. PET-MAD ran with D3 dispersion. The slab is Rh64, with its lowest 32 atoms held, in a cell of 1.01 nm² by 22.5 Å, with a dipole correction. Its k-mesh is 2×2 shifted for structures and 3×3 shifted for energies, which are extrapolated from a Gaussian smearing of 0.2 eV. Each energy had a search for lower electronic states. rev-vdW-DF2's also tested for a magnet, and the other methods have spin only where it found one. In a bond or a structure the slab's atoms are marked (s) and the layer's (l), and z is from the slab's highest atom under the layer alone. Atoms count as bonded within 1.22 times the sum of their covalent radii plus 0.1 Å, and hollows of different stacking aren't told apart. Wavenumbers are with the slab held still, so by the reduced mass the stretch of a bond to one of its atoms is too low, by up to about half where that atom is much the lighter. The layer is held still too, so the stretch of a heavy atom's bond to one of its light atoms can be several times too low. The layer's copies are spectators, and whatever the equation names is added to them. Every structure has that same count, which stay whole on the slab but are arranged anew, and its energy is taken against the layer alone, as its own search arranged it, which needn't be the lowest way. What is added can squeeze the spectators into the rest of a small cell, which can cost more than on a wide face at this coverage. Only a metal atom that is added, bare or in a complex, may bond to spectators, and not if one of its ligands is their like. Any other bond to one counts as another species, and so as another step. Whether such a layer would form, or last at a process's temperature, isn't tested here.", "the_layer_alone_in_rev-vdW-DF2": {"copies_by_their_bonds": {"C to 3 Rh": 4}}, "known_errors": ["Against 9 binding energies of H, O and small molecules on Ru, Rh and Ir, derived from measurements, the mean absolute error was 0.33 eV (29% of the mean size) in rev-vdW-DF2, 0.49 (43%) in r²SCAN+rVV10, 0.33 (29%) in optB88-vdW and 0.29 (25%) in RPBE. In rev-vdW-DF2, all of them were too strong. RPBE's error is mostly that of NH₃ and two alkanes, which it binds too weakly or not at all. In rev-vdW-DF2, 7 differences between them of over 0.2 eV (0.61 on average) were 25% off, and 100% had the right sign. So rev-vdW-DF2 missed our pass mark (0.2 eV and 25%, with differences under 50% off and 85% right in sign). Trends between faces are barely tested. No measured case had a halogen, a precursor or a large ligand, or was on Mo or a compound.", "That check is of clean faces. Among spectators only two values were checked, water's binding among O on Ru and CO's barrier to burning among O on Rh (with 0.44 of a layer, against the measured 0.5), and the mean absolute error was 0.18 eV (20% of the mean size) in rev-vdW-DF2, 0.33 (37%) in r²SCAN+rVV10, 0.18 (21%) in optB88-vdW and 0.27 (30%) in RPBE. These are too few for a pass.", "A lower arrangement may exist. A fragment that is no step's reactant has seldom had such a start.", "Of 161 random states and tops on covered faces, a search twice as long from another seed found one lower by over 0.1 eV for 29 (18%), by 1.12 eV at most, and only a higher one for 25. It found one for 1 of the 2 that had none.", "In 14 random cases with no spin in the narrower cells, VASP's r²SCAN+rVV10 gave the saddles' heights over their two ends within 0.008 eV of this program's on average (1.0% of their mean size), and 0.04 eV at worst."], "search": "The learned potential PET-MAD relaxed 56 starts, and then 32 changes to the lowest. Some were set aside, as it left the surface (1 start). Another learned potential relaxed the lowest again. DFT relaxed 5 of the proposed structures.", "reaction": "CO(g) → CO*", "its_energy_eV": {"covered": {"rev-vdW-DF2": -1.86, "r²SCAN+rVV10": -2.06, "optB88-vdW": -1.82, "RPBE": -1.42, "range": "0.64 eV, 36% of their mean size (0.24 eV without RPBE)", "signs": "agree"}, "clean": {"rev-vdW-DF2": -2.1, "r²SCAN+rVV10": -2.3, "optB88-vdW": -2.0, "RPBE": -1.58}}, "rise_from_the_clean_face_eV": {"rev-vdW-DF2": 0.24, "r²SCAN+rVV10": 0.25, "optB88-vdW": 0.18, "RPBE": 0.17, "range": "0.08 eV, 38% of their mean size (0.07 eV without RPBE)", "signs": "agree"}, "in_rev-vdW-DF2": {"bonded": "C to 1 Rh", "bonded_on_the_clean_face": "C to 3 Rh", "bonds_to_the_slab_Å": {"C1–Rh(s)": [1.84]}, "own_bonds_Å": {"C1–O2": 1.15}, "bader_charge_e": -0.08, "bader_charges_e": {"C1": 1.0, "O2": -1.08}, "work_function_eV": {"the_layer_alone": 5.79, "with_it": 5.88}, "wavenumbers_cm-1": "56 60 393 407 439 2009", "to_the_nearest_spectators_Å": ["C1–C(l) 3.35", "C1–C(l) 3.35", "C1–C(l) 4.12"], "structure_Å": "C1 0.00 0.00 1.95; O2 0.00 0.07 3.10; Rh(s) 0.01 -0.13 0.11; C(l) 2.71 -1.73 0.99; C(l) -2.71 -1.73 0.98; C(l) 2.70 2.96 0.99"}, "run_times": ["a search for a fragment's layers with the learned potential PET-MAD (78 atoms): 1,250 s on 16 vCPUs (AMD EPYC).", "anneals by molecular dynamics, and relaxations with a learned potential, and not DFT (68 atoms): 136 s on one shared H100.", "relaxations with a learned potential, and not DFT, 2 runs (68 to 70 atoms): 1 s each on one shared H100.", "rev-vdW-DF2 relaxation of a slab in our DFT code, 9 runs (68 to 70 atoms): 26 to 358 s each on 16 vCPUs (AMD EPYC, Intel Xeon).", "rev-vdW-DF2 single point on a slab in our DFT code, with a search for lower electronic states, 4 runs (68 to 70 atoms): 28 to 265 s each on 16 vCPUs (AMD EPYC).", "a search for a fragment's poses with the learned potential PET-MAD (66 atoms): 106 s on 16 vCPUs (AMD EPYC).", "a search for a fragment's poses among spectators with the learned potential PET-MAD (70 atoms): 254 s on 16 vCPUs (Intel Xeon).", "r²SCAN+rVV10 single point on a slab in our DFT code, with a search for lower electronic states, 2 runs (68 to 70 atoms): 116 to 170 s each on 16 vCPUs (AMD EPYC, Intel Xeon).", "optB88-vdW single point on a slab in our DFT code, with a search for lower electronic states, 2 runs (68 to 70 atoms): 49 to 50 s each on 16 vCPUs (AMD EPYC).", "RPBE single point on a slab in our DFT code, with a search for lower electronic states, 2 runs (68 to 70 atoms): 29 to 35 s each on 16 vCPUs (AMD EPYC).", "rev-vdW-DF2 force constants of an adsorbate by finite differences in our DFT code (70 atoms): 900 s on 16 vCPUs (Intel Xeon)."]}